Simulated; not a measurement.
{"material": "HfO2, as a (011) film at -3% biaxial strain", "series": ["HfO2, in a cell of 32 formula units, as a film at -3% strain: the film's plane changes", "Fluorite oxides, in a cell of 32 formula units, as a (011) film at -3% strain: the host changes", "HfO2, in a cell of 32 formula units, as a (011) film: the strain changes"], "method": "Plane-wave PAW DFT in our DFT code, with static nuclei, in a neutral periodic cell of 32 formula units, Hf32O64. Structures were searched with the learned potential PET-MAD, which also proposed the steps, and relaxed on r²SCAN+rVV10's forces at the k-point (¼, ¼, ¼). Values in r²SCAN, PBEsol and LDA are each relaxed again in that functional, on its own lattice, and HSE06's are single points on the r²SCAN+rVV10 structures. Energies, gaps and charges are taken on four k-points that include Γ, after a search for lower electronic states, which also tries spin in the main method, and in the others if the gap is narrow. A gap is between the last filled and the first empty level there, a defect's included. The smooth cutoff is centred at 570 eV, or 510 eV in HSE06. The film is a bulk cell with no surfaces, whose plane is held at this strain from the same composition's stress-free polar phase (positive is tensile). It can stretch and shear out of that plane. The polar phase's long axis is a, its polar and spacer layers alternate along b, and its polar axis is c. Space groups are those of the pure oxides. Each phase was tested for a plateau by relaxing its atoms further, towards 0.001 eV/Å, and then its cell if they moved, and any fall of over 0.5 meV per formula unit was kept. Coordinations are Hoppe's effective ones, with their weighted bond lengths. Each rival phase is clamped to the same plane, in the lowest of the orientations that fit it best. The polar phase has the film's named orientation, and is listed again in its own lowest one, which is the fair match for its rivals. Lattices are in the first one's axes. The other methods keep the main one's orientations, which needn't be their lowest, as the functionals differ in how far they favour a denser one. A phase that wasn't found may last in an orientation that fits less well. Two cells' levels are lined up by the mean electrostatic potential at their O atoms. There is no vibrational, surface or interface energy.", "known_errors": ["The checks against measurements give mean differences, for r²SCAN+rVV10 unless another method is named. Our marks were set beforehand. A value's is in brackets, and changes between compositions or stresses have to be within 50% of their size, with 80% going the right way.", "The polar phase's lattice constants, against measured ones of HfO2 with Ce, Y or Zr and of ZrO2: 0.6% off on 16 values (mark 1%). This met our marks.", "The HSE06 gap, against a film of Hf0.5Zr0.5O2: 6% too high on 1 value (mark 10%). This met our marks.", "The tetragonal phase's energy over the monoclinic's at 0 K, against the heats of that change in hot HfO2 and ZrO2: 28% too high on 2 values (mark 30%); the change is 98% off. This missed our marks.", "Whether the dopants with which one lab found a high remanent polarisation (Y, La, Sr, Ba, Nd, Sm and Er) favour polar over monoclinic HfO2, at 6.25%, more than those with a low one (Al, Ga, In, Mg, Co and Ni): 42 of 42 pairs go the right way. This met our marks. The order within either group wasn't tested.", "Which way HfO2's phases move with more Y, Sr, Ba, Mg or Ce, against experiment: 5 of 6 go the right way. This met our marks. The wrong one is Mg's.", "Other dopants weren't checked, nor the effects of vacancies or strain.", "VASP's r²SCAN+rVV10 differs by 6% on 23 energies (of 36 meV per formula unit on average).", "In undoped crystals, on 33 energies (of 47 meV per formula unit on average), the differences from the RPA are 6% for r²SCAN+rVV10, 33% for r²SCAN, 13% for PBEsol, 35% for LDA and 50% for HSE06.", "A doped cell's stress-free phases are searched twice, the second time harder. So a lower form may remain.", "Another quasi-random arrangement of the dopants changed 84 energies between phases by 24% on average, and 28 meV per formula unit at most."], "doubts": ["Some of these results are doubtful; see the notes after them."], "energy_over_the_polar_phase_meV_per_formula_unit": {"monoclinic (P2₁/c)": {"r²SCAN+rVV10": -97.0, "r²SCAN": -115.7, "PBEsol": -106.5, "LDA": -93.7, "HSE06": -144.2, "methods_agree_on_the_sign": "yes"}, "antipolar orthorhombic (Pbca)": {"r²SCAN+rVV10": -24.4, "r²SCAN": -21.9, "PBEsol": -20.4, "LDA": -21.0, "HSE06": -19.7, "methods_agree_on_the_sign": "yes"}, "tetragonal (P4₂/nmc)": {"r²SCAN+rVV10": -38.8, "r²SCAN": -56.8, "LDA": -37.6, "HSE06": -83.4, "methods_agree_on_the_sign": "yes among these, but there is no value in PBEsol"}, "best-oriented polar": {"r²SCAN+rVV10": 0.0, "r²SCAN": 0.0, "PBEsol": 0.0, "LDA": 0.0, "HSE06": 0.0, "methods_agree_on_the_sign": "too close to tell"}}, "lowest_of_these": {"r²SCAN+rVV10": "monoclinic", "r²SCAN": "monoclinic", "PBEsol": "monoclinic", "LDA": "monoclinic", "HSE06": "monoclinic"}, "changes": {"from": "HfO2, as a (011) film at 0% biaxial strain", "the monoclinic (P2₁/c) phase's energy over that of the polar phase in the film's named orientation, in meV per formula unit": {"r²SCAN+rVV10": -162.1, "r²SCAN": -162.3, "PBEsol": -156.8, "LDA": -163.2, "HSE06": -166.3, "methods_agree_on_the_sign": "yes"}, "the antipolar orthorhombic (Pbca) phase's energy over that of the polar phase in the film's named orientation, in meV per formula unit": {"r²SCAN+rVV10": -5.1, "r²SCAN": -6.6, "PBEsol": -4.1, "LDA": -2.7, "HSE06": -5.8, "methods_agree_on_the_sign": "yes"}, "the tetragonal (P4₂/nmc) phase's energy over that of the polar phase in the film's named orientation, in meV per formula unit": {"r²SCAN+rVV10": -123.8, "r²SCAN": -141.8, "LDA": -114.0, "HSE06": -162.9, "methods_agree_on_the_sign": "yes among these, but there is no value in PBEsol"}, "the best-oriented polar phase's energy over that of the polar phase in the film's named orientation, in meV per formula unit": {"r²SCAN+rVV10": 0.0, "r²SCAN": 0.0, "PBEsol": 0.0, "LDA": 0.0, "HSE06": 0.0, "methods_agree_on_the_sign": "too close to tell"}, "the polar phase's gap, in eV": {"r²SCAN+rVV10": -0.08, "r²SCAN": -0.07, "PBEsol": -0.08, "LDA": -0.1, "HSE06": -0.07, "methods_agree_on_the_sign": "yes"}, "the polar phase's last filled and first empty levels, in eV": {"HSE06": [0.12, 0.04]}}, "phases": {"polar orthorhombic (Pca2₁)": {"search": "PET-MAD relaxed 1 start, of which 1 kept this phase, and r²SCAN+rVV10 refined 1.", "r²SCAN+rVV10": {"a_b_c_A": [5.074, 5.03, 5.031], "angles_deg": [86.6, 90.0, 90.0], "volume_per_cation_site_A3": 32.04, "by_element": {"Hf": {"coordination": 6.8, "bond_A": 2.111, "bader_charge_e": 2.72}, "O": {"coordination": 3.4, "bond_A": 2.11, "bader_charge_e": -1.36}}, "mean_anion_shifts_from_fluorite_A": {"tetragonal_along_a": 0.335, "polar_along_c": 0.301, "antipolar_along_c": 0.288}, "mean_stress_in_the_plane_GPa": -12.9}, "r²SCAN": {"a_b_c_A": [5.089, 5.04, 5.046], "angles_deg": [86.6, 90.0, 90.0]}, "PBEsol": {"a_b_c_A": [5.071, 5.031, 5.032], "angles_deg": [86.6, 90.0, 90.0]}, "LDA": {"a_b_c_A": [5.027, 4.992, 4.988], "angles_deg": [86.6, 90.0, 90.0]}, "gap_eV": {"r²SCAN+rVV10": 4.9, "r²SCAN": 4.91, "PBEsol": 4.3, "LDA": 4.27, "HSE06": 6.07}}, "monoclinic (P2₁/c)": {"search": "PET-MAD relaxed 2 starts, of which 2 kept this phase, and r²SCAN+rVV10 refined 2.", "r²SCAN+rVV10": {"a_b_c_A": [5.074, 5.369, 5.135], "angles_deg": [82.1, 90.0, 90.0], "volume_per_cation_site_A3": 34.64, "by_element": {"Hf": {"coordination": 6.6, "bond_A": 2.123, "bader_charge_e": 2.73}, "O": {"coordination": 3.4, "bond_A": 2.126, "bader_charge_e": -1.36}}, "mean_stress_in_the_plane_GPa": 1.3}, "r²SCAN": {"a_b_c_A": [5.089, 5.382, 5.146], "angles_deg": [82.2, 90.0, 90.0]}, "PBEsol": {"a_b_c_A": [5.071, 5.367, 5.136], "angles_deg": [82.1, 90.0, 90.0]}, "LDA": {"a_b_c_A": [5.027, 5.321, 5.096], "angles_deg": [82.1, 90.0, 90.0]}, "gap_eV": {"r²SCAN+rVV10": 4.79, "r²SCAN": 4.8, "PBEsol": 4.16, "LDA": 4.12, "HSE06": 5.92}, "last_filled_and_first_empty_levels'_shifts_from_the_polar_phase_eV": {"HSE06": [-0.12, -0.26]}}, "antipolar orthorhombic (Pbca)": {"search": "PET-MAD relaxed 6 starts, of which 6 kept this phase, and r²SCAN+rVV10 refined 4.", "r²SCAN+rVV10": {"a_b_c_A": [5.074, 5.001, 5.033], "angles_deg": [86.9, 90.0, 90.0], "volume_per_cation_site_A3": 31.88, "by_element": {"Hf": {"coordination": 6.8, "bond_A": 2.112, "bader_charge_e": 2.72}, "O": {"coordination": 3.4, "bond_A": 2.111, "bader_charge_e": -1.36}}, "mean_stress_in_the_plane_GPa": -13.1}, "r²SCAN": {"a_b_c_A": [5.089, 5.013, 5.047], "angles_deg": [86.9, 90.0, 90.0]}, "PBEsol": {"a_b_c_A": [5.071, 5.002, 5.033], "angles_deg": [86.9, 90.0, 90.0]}, "LDA": {"a_b_c_A": [5.027, 4.963, 4.989], "angles_deg": [86.9, 90.0, 90.0]}, "gap_eV": {"r²SCAN+rVV10": 4.92, "r²SCAN": 4.92, "PBEsol": 4.31, "LDA": 4.29, "HSE06": 6.1}, "last_filled_and_first_empty_levels'_shifts_from_the_polar_phase_eV": {"HSE06": [-0.18, -0.14]}}, "tetragonal (P4₂/nmc)": {"search": "PET-MAD relaxed 2 starts, of which 1 kept this phase, and r²SCAN+rVV10 refined 1.", "r²SCAN+rVV10": {"a_b_c_A": [5.074, 5.116, 5.363], "angles_deg": [82.3, 90.0, 90.0], "volume_per_cation_site_A3": 34.49, "by_element": {"Hf": {"coordination": 6.4, "bond_A": 2.117, "bader_charge_e": 2.72}, "O": {"coordination": 3.3, "bond_A": 2.119, "bader_charge_e": -1.36}}, "mean_stress_in_the_plane_GPa": 0.7}, "r²SCAN": {"a_b_c_A": [5.089, 5.129, 5.384], "angles_deg": [82.3, 90.0, 90.0]}, "LDA": {"a_b_c_A": [5.027, 5.077, 5.315], "angles_deg": [82.3, 90.0, 90.0]}, "gap_eV": {"r²SCAN+rVV10": 5.15, "r²SCAN": 5.16, "LDA": 4.54, "HSE06": 6.33}, "last_filled_and_first_empty_levels'_shifts_from_the_polar_phase_eV": {"HSE06": [-0.25, 0.01]}}, "non-polar orthorhombic (Pbcn)": {"search": "PET-MAD relaxed 2 starts, of which 0 kept this phase, and r²SCAN+rVV10 refined 1.", "not_found": "In r²SCAN+rVV10 it relaxed to a structure nearer to the monoclinic phase. It ended 0.08 Å rms from the pure monoclinic phase, with 0 atoms over 0.7 Å from its sites, and 15% of the way to the Pbcn phase. That end lies at -97.0 meV per formula unit from the polar phase."}, "best-oriented polar": {"search": "PET-MAD relaxed 6 starts, of which 6 kept this phase, and r²SCAN+rVV10 refined 4.", "r²SCAN+rVV10": {"a_b_c_A": [5.074, 5.03, 5.031], "angles_deg": [86.6, 90.0, 90.0], "volume_per_cation_site_A3": 32.04, "by_element": {"Hf": {"coordination": 6.8, "bond_A": 2.111, "bader_charge_e": 2.72}, "O": {"coordination": 3.4, "bond_A": 2.11, "bader_charge_e": -1.36}}, "mean_stress_in_the_plane_GPa": -12.9}, "r²SCAN": {"a_b_c_A": [5.089, 5.04, 5.046], "angles_deg": [86.6, 90.0, 90.0]}, "PBEsol": {"a_b_c_A": [5.071, 5.031, 5.032], "angles_deg": [86.6, 90.0, 90.0]}, "LDA": {"a_b_c_A": [5.027, 4.992, 4.988], "angles_deg": [86.6, 90.0, 90.0]}, "gap_eV": {"r²SCAN+rVV10": 4.9, "r²SCAN": 4.91, "PBEsol": 4.3, "LDA": 4.27, "HSE06": 6.07}, "last_filled_and_first_empty_levels'_shifts_from_the_polar_phase_eV": {"HSE06": [0.0, 0.0]}}}, "r²SCAN+rVV10_structure_of_the_polar_phase": {"cell_A": [[10.148, 0.0, 0.0], [0.0, 10.056, 0.272], [0.0, 0.32, 10.057]], "fractional_positions": {"Hf": "0.0146 0.0088 0.0017; 0.0146 0.0088 0.5017; 0.9835 0.2412 0.2483; 0.9835 0.2412 0.7483; 0.0146 0.5088 0.0017; 0.0146 0.5088 0.5017; 0.9835 0.7412 0.2483; 0.9835 0.7412 0.7483; 0.2353 0.0087 0.2517; 0.2353 0.0087 0.7517; 0.2665 0.2413 0.9983; 0.2665 0.2413 0.4983; 0.2353 0.5087 0.2517; 0.2353 0.5087 0.7517; 0.2665 0.7413 0.9983; 0.2665 0.7413 0.4983; 0.5146 0.0088 0.0017; 0.5146 0.0088 0.5017; 0.4835 0.2412 0.2483; 0.4835 0.2412 0.7483; 0.5146 0.5088 0.0017; 0.5146 0.5088 0.5017; 0.4835 0.7412 0.2483; 0.4835 0.7412 0.7483; 0.7353 0.0087 0.2517; 0.7353 0.0087 0.7517; 0.7665 0.2413 0.9983; 0.7665 0.2413 0.4983; 0.7353 0.5087 0.2517; 0.7353 0.5087 0.7517; 0.7665 0.7413 0.9983; 0.7665 0.7413 0.4983", "O": "0.1294 0.1485 0.1261; 0.1206 0.1486 0.3761; 0.1294 0.1485 0.6261; 0.1206 0.1485 0.8761; 0.0654 0.4152 0.1860; 0.1845 0.4152 0.4361; 0.0654 0.4152 0.6861; 0.1845 0.4152 0.9361; 0.1294 0.6485 0.1261; 0.1206 0.6486 0.3761; 0.1294 0.6486 0.6261; 0.1206 0.6485 0.8761; 0.0654 0.9152 0.1860; 0.1845 0.9152 0.4361; 0.0654 0.9152 0.6861; 0.1845 0.9152 0.9361; 0.3814 0.1062 0.1266; 0.3685 0.1063 0.3766; 0.3814 0.1063 0.6266; 0.3685 0.1063 0.8766; 0.3133 0.3400 0.1811; 0.4367 0.3400 0.4310; 0.3133 0.3400 0.6811; 0.4367 0.3400 0.9310; 0.3814 0.6062 0.1266; 0.3685 0.6063 0.3766; 0.3814 0.6062 0.6266; 0.3685 0.6063 0.8766; 0.3133 0.8400 0.1811; 0.4367 0.8400 0.4310; 0.3133 0.8400 0.6811; 0.4367 0.8400 0.9310; 0.6294 0.1486 0.1261; 0.6206 0.1485 0.3761; 0.6294 0.1486 0.6261; 0.6206 0.1486 0.8761; 0.5654 0.4152 0.1860; 0.6845 0.4152 0.4361; 0.5654 0.4152 0.6861; 0.6845 0.4152 0.9361; 0.6294 0.6485 0.1261; 0.6206 0.6485 0.3761; 0.6294 0.6486 0.6261; 0.6206 0.6486 0.8761; 0.5654 0.9152 0.1860; 0.6845 0.9152 0.4361; 0.5654 0.9152 0.6861; 0.6845 0.9152 0.9361; 0.8814 0.1062 0.1266; 0.8685 0.1063 0.3766; 0.8814 0.1062 0.6266; 0.8685 0.1063 0.8766; 0.8133 0.3400 0.1811; 0.9367 0.3400 0.4310; 0.8133 0.3400 0.6811; 0.9367 0.3400 0.9310; 0.8814 0.6062 0.1266; 0.8685 0.6063 0.3766; 0.8814 0.6062 0.6266; 0.8685 0.6063 0.8766; 0.8133 0.8400 0.1811; 0.9367 0.8400 0.4310; 0.8133 0.8400 0.6811; 0.9367 0.8400 0.9310"}}, "notes_on_the_results": {"doubts": ["The cell that is listed as tetragonal is so only on average. It has distorted with the cell's own period, and only 0% of the Hf and Zr that could have eight bonds keep them. An undistorted tetragonal phase would lie higher.", "In PBEsol, the tetragonal phase distorted past our own limits for counting it as that phase. It ended 0.42 Å rms from the pure tetragonal phase, with 16 atoms over 0.7 Å from its sites, and 29% of the way to the antipolar phase."]}, "run_times": ["one phase's search with PET-MAD, and its r²SCAN+rVV10 relaxations in our DFT code, 5 runs (96 atoms): 79 to 106 s each on 4 vCPUs (AMD EPYC).", "tighter r²SCAN+rVV10 relaxations of the phases in our DFT code, 6 runs (96 atoms): 50 to 220 s each on 8 vCPUs (AMD EPYC, Intel Xeon).", "one phase's r²SCAN+rVV10 relaxations in our DFT code as a clamped film, with starts and steps from PET-MAD, 6 runs (96 atoms): 300 to 977 s each on 8 vCPUs (AMD EPYC, Intel Xeon).", "r²SCAN+rVV10 single points in our DFT code, with a search for lower electronic states and Bader charges (96 atoms): 2,209 s on 8 vCPUs (AMD EPYC 9755).", "the phases, bands and saddle relaxed again in r²SCAN, in our DFT code, with steps from PET-MAD (96 atoms): 2,885 s on 8 vCPUs (AMD EPYC).", "tighter r²SCAN relaxations of the phases in our DFT code (96 atoms): 529 s on 8 vCPUs (Intel Xeon).", "r²SCAN single points in our DFT code, with a search for lower electronic states (96 atoms): 1,159 s on 8 vCPUs (AMD EPYC).", "the phases, bands and saddle relaxed again in PBEsol, in our DFT code, with steps from PET-MAD (96 atoms): 1,317 s on 8 vCPUs (AMD EPYC).", "tighter PBEsol relaxations of the phases in our DFT code (96 atoms): 138 s on 8 vCPUs (AMD EPYC).", "PBEsol single points in our DFT code, with a search for lower electronic states (96 atoms): 169 s on 8 vCPUs (AMD EPYC).", "the phases, bands and saddle relaxed again in LDA, in our DFT code, with steps from PET-MAD (96 atoms): 2,225 s on 8 vCPUs (AMD EPYC).", "tighter LDA relaxations of the phases in our DFT code (96 atoms): 186 s on 8 vCPUs (Intel Xeon).", "LDA single points in our DFT code, with a search for lower electronic states (96 atoms): 361 s on 8 vCPUs (Intel Xeon).", "HSE06 single points in our DFT code, with a search for lower electronic states (96 atoms): 3,264 s on 16 vCPUs (AMD EPYC)."]}